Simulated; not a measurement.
{"formula": "SrAgP", "space_group": "I4_1md", "property": "Bader charges", "method": {"name": "r²SCAN, with Bader's analysis of the density", "program": "our DFT code", "known_error": "In our tests on over 100 crystals, our DFT code's and VASP's mean charges of an element differed by 0.01 e in the median, and by about 0.3 e at most, in perchlorates, where our DFT code's match a calculation with all the electrons."}, "notes": ["A Bader charge is not an oxidation state: in a salt it's usually smaller, and in an alloy it also counts how the atoms share the space.", "Our own script averages the atoms' charges, and gives any maximum of the density on a bond between two like atoms of a non-metal or metalloid to those atoms."], "caution": "The crystal's structure or ground state is in some doubt; see the notes after the results.", "structure": {"cell": {"a": 4.324, "c": 15.198}, "sites": [["Sr", "4a", 0, 0, 0], ["Ag", "4a", 0, 0, 0.4161], ["P", "4a", 0, 0, 0.5823]], "relaxed_in": "r²SCAN", "starting_structure": "a calculated one from the Alexandria database"}, "values": {"mean_charges_e": {"Sr": 1.45, "Ag": -0.25, "P": -1.21}, "mean_basin_volumes_Å3": {"Sr": 19.2, "Ag": 23.7, "P": 28.1}}, "ground_state": {"method": "r²SCAN", "program": "our DFT code", "energy_above_hull_meV_per_atom": 61, "magnetic_order": "none"}, "notes_on_the_results": {"notes": ["The remaining notes are on the crystal's structure and ground state.", "The crystal lies 61 meV per atom above another structure of this formula, a measured one (COD 7209350) in space group P6_3/mmc.", "In r²SCAN, a gap as narrow as this crystal's is often half the real one, or less."]}, "run_times": {"this_property": ["Our DFT code, r²SCAN single point with Bader charges (6 atoms, 288 k-points): 12 s on 4 vCPUs (AMD EPYC)."]}}